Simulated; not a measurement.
{"formula": "(ClO2)GeF5", "space_group": "C222_1", "property": "Pockels effect", "method": {"name": "r²SCAN perturbation theory for χ⁽²⁾, the Raman tensors and the Born charges, and r²SCAN+rVV10 finite displacements for the vibrations at Γ, in a clamped cell at 0 K and at low optical frequency", "program": "The DFT code, with our own scripts for combining those by Veithen, Gonze and Ghosez's formula", "known_error": "In our tests of χ⁽²⁾, from which the electrons' part follows, on 17 crystals with gaps over 1.5 eV in r²SCAN, a main entry was typically 15% from the one measured with infrared light and at worst 3 times it, in NaNO₂, and small entries were far rougher."}, "notes": ["The electrons' response keeps r²SCAN's own gap, which is about 2.5 eV on its k-mesh, though a mesh can miss the band edges. The electrons' part of r doesn't rest on the vibrations, and is given for its own best directions.", "The remaining notes are on the crystal's structure and ground state.", "The gap of a halide in r²SCAN+rVV10 is typically 25 to 35% too narrow, by our tests."], "values": {"largest_r_pm_per_V": null, "largest_n3r_pm_per_V": null, "largest_n3r_over_the_permittivity_along_the_field_pm_per_V": null, "largest_electrons_part_pm_per_V": 2.45, "refractive_indices_for_light_polarised": {"along a": 1.642, "along b": 1.476, "along c": 1.59}}, "structure": {"cell": {"a": 7.408, "b": 14.515, "c": 8.811}, "sites": [["Ge", "8c", 0.1153, 0.1155, 0.433], ["Cl", "4b", 0, 0.3879, 0.25], ["Cl", "4b", 0, 0.725, 0.25], ["O", "8c", 0.0693, 0.3244, 0.6249], ["O", "8c", 0.0928, 0.4369, 0.3643], ["F", "4a", 0.9755, 0, 0], ["F", "4b", 0, 0.0805, 0.25], ["F", "8c", 0.087, 0.1622, 0.0026], ["F", "8c", 0.1844, 0.2213, 0.3472], ["F", "8c", 0.1952, 0.4429, 0.8667], ["F", "8c", 0.2211, 0.1394, 0.6131]], "relaxed_in": "r²SCAN+rVV10", "starting_structure": "a calculated one from the Materials Project"}, "ground_state": {"method": "r²SCAN+rVV10", "program": "dft", "energy_above_hull_meV_per_atom": 0, "magnetic_order": "none"}, "notes_on_the_results": {"notes": ["No r is given. A polar vibration, at 16i cm⁻¹, is too near zero to tell whether the crystal would distort, since for such a vibration a real frequency under 24 cm⁻¹ can't be told from an imaginary one. That vibration's kinetic energy is 76% Cl and 14% F."]}, "run_times": {"this_property": ["r²SCAN DFPT Raman tensors and χ⁽²⁾ with their ground state (36 atoms, 3×3×3 k-mesh, further k-points of its own for the field's response): 4.8 min on 16 vCPUs (Intel Xeon).", "r²SCAN+rVV10 finite-difference Γ-point phonons with their ground state (36 atoms, 36 k-points): 12 min on 16 vCPUs (Intel Xeon).", "r²SCAN DFPT permittivity and Born charges with their ground state (36 atoms, 36 k-points, further k-points of its own for the field's response): 82 s on 16 vCPUs (Intel Xeon).", "Together these used 4.8 vCPU-hours."]}}